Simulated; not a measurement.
{"formula": "CH3KN2O", "space_group": "Pbca", "property": "band gap", "method": {"name": "HSE06, without phonons or spin–orbit coupling, but for the values that name the coupling", "program": "dft"}, "notes": ["Coordinates of k are in the reciprocal axes of the conventional cell."], "values": {"band_gap_eV": 6.06, "gap_type": "direct", "valence_top_at": "Γ", "conduction_bottom_at": "Γ", "least_direct_gap_eV": 6.06, "band_gap_with_spin_orbit_eV": 6.06}, "structure": {"cell": {"a": 7, "b": 7.096, "c": 13.443}, "sites": [["K", "8c", 0.1036, 0.046, 0.1913], ["C", "8c", 0.1157, 0.2124, 0.4042], ["O", "8c", 0.0365, 0.6237, 0.1229], ["N", "8c", 0.155, 0.2089, 0.5054], ["N", "8c", 0.2206, 0.1928, 0.8401], ["H", "8c", 0.108, 0.0918, 0.5422], ["H", "8c", 0.167, 0.6328, 0.8763], ["H", "8c", 0.2156, 0.7417, 0.0279]], "relaxed_in": "r²SCAN+rVV10", "starting_structure": "a calculated one from the Materials Project"}, "ground_state": {"method": "r²SCAN+rVV10", "program": "dft", "energy_above_hull_meV_per_atom": 31, "band_gap_eV": 5.03, "magnetic_order": "none"}, "notes_on_the_results": {"notes": ["The valence bands are as high at the zone-boundary point k = (0, 0, 0.5), to within 0.01 eV.", "Spin–orbit coupling doesn't change the gap in r²SCAN on this structure, and so is taken not to change HSE06's."], "on_the_method": {"known_error": "In our tests on 19 crystals other than halides to which it gave over 6 eV, HSE06 missed the measured gap, mostly an edge of absorption, by 0.65 eV on average, and was usually too narrow."}}, "run_times": {"this_property": ["HSE06 single point with band energies (64 atoms, 8 k-points, bands at 4 k-points): 32 s on 16 vCPUs (AMD EPYC).", "r²SCAN single point, 2 runs (64 atoms): 9 s (18 k-points) and 18 s (64 k-points) on 16 vCPUs (AMD EPYC).", "r²SCAN single point with band energies, 2 runs (64 atoms, 18 k-points): 12 s (bands at 8 k-points) and 20 s (bands at 36 k-points) on 16 vCPUs (AMD EPYC).", "r²SCAN+SOC single point with band energies (64 atoms, 18 k-points, with a search for the band edges over many further k-points): 37 s on 16 vCPUs (AMD EPYC).", "Together these used 34 vCPU-minutes.", "Of these, the runs added for a study of the band edges with spin–orbit coupling (methods run: r²SCAN, r²SCAN+SOC) used 26 vCPU-minutes.", "A calculation may also rest on runs that weren't added for it."]}}